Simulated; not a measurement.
{"formula": "MgTi2S4", "space_group": "C2", "property": "relaxed structure and formation energy", "method": {"name": "r²SCAN", "program": "dft", "known_error": "On compounds other than oxides and halides in our tests, it missed measured formation enthalpies by 0.06 eV per atom and volumes by 1.6% on average. Its competing phases and elements may have used any of our builds. Put on one zero, their energies agreed within 0.13 meV per atom in nine of ten, but about one magnetic run in fifty ended in another state."}, "notes": ["A learned potential took the relaxation's first steps, and DFT finished it. No distortion of lower symmetry was looked for, except any that an order of spins or orbitals brings, so the crystal may be unstable against one.", "The hull is built from a list of measured and predicted phases of these elements, in the same method. Most of those were relaxed by a learned potential and then loosely by DFT, which in a few left the potential's cell as it was.", "In our tests the cohesive energies of 22 transition metals missed by 0.4 eV per atom on average, and a compound carries its elements' errors in proportion.", "The states at the Fermi level are averaged over about 0.1 eV.", "A label such as Ti1 counts that element's sites, in the structure's order.", "The formation energy is relative to hcp Mg, ω-Ti (lower in r²SCAN than its usual form) and orthorhombic S₈.", "Without a U, r²SCAN can turn an insulating sulfide or selenide with moments into a metal, as r²SCAN did GaV₄S₈ in our tests, though most such metals had no gap in HSE06 either.", "r²SCAN can give a metal moments that are too large, or that the real one lacks, and can choose the wrong order."], "structure": {"cell": {"a": 10.112, "b": 9.992, "c": 7.143, "beta": 134.78}, "sites": [["Mg", "4c", 0.2372, 0, 0.2373], ["Ti", "4c", 0.0093, 0.7388, 0.7607], ["Ti", "4c", 0.2332, 0.5021, 0.2271], ["S", "4c", 0.0003, 0.991, 0.738], ["S", "4c", 0.0024, 0.4927, 0.2538], ["S", "4c", 0.2382, 0.7495, 0.7363], ["S", "4c", 0.239, 0.7444, 0.2425]], "relaxed_in": "r²SCAN", "before_relaxation": {"source": "a calculated one from the Alexandria database", "space_group": "Imma", "cell": {"a": 7.117, "b": 7.148, "c": 9.941}, "sites": [["Mg", "4a", 0, 0, 0], ["Ti", "4b", 0, 0, 0.5], ["Ti", "4c", 0.25, 0.25, 0.25], ["S", "8h", 0, 0.0087, 0.2531], ["S", "8i", 0.2441, 0.25, 0.5006]]}}, "values": {"formation_energy_eV_per_atom": -1.579, "energy_above_hull_meV_per_atom": 72, "cohesive_energy_eV_per_atom": 4.85, "band_gap_eV": 0.0, "states_at_fermi_level_per_eV_per_atom": 0.22, "unenhanced_sommerfeld_coefficient_mJ_per_K2_per_mol_of_atoms": 0.51, "density_g_per_cm3": 3.22, "volume_Å3_per_atom": 18.3, "magnetic_order": "antiferromagnetic", "kind_of_order_is_decided_in_this_method": true, "net_moment_μB_per_formula_unit": 0.0, "dimensions_of_bonding": 3, "is_polar": true, "nearest_neighbours_Å": {"Ti–S": 2.42, "Mg–S": 2.5}, "neighbours": {"Mg": "6 S at 2.50 to 2.60 Å [MgS₆ octahedron, angles 87 to 95°]", "Ti1 and Ti2": "6 S at 2.42 to 2.60 Å [TiS₆ octahedron, angles 83 to 95°]", "S1": "3 Ti (1 at 2.52, 1 at 2.53 and 1 at 2.60 Å) and 2 Mg at 2.53 and 2.54 Å", "S2": "3 Ti (1 at 2.44, 1 at 2.46 and 1 at 2.47 Å) and 2 Mg at 2.58 and 2.60 Å", "S3": "3 Ti (1 at 2.44, 1 at 2.52 and 1 at 2.53 Å) and 1 Mg at 2.50 Å", "S4": "3 Ti (1 at 2.42, 1 at 2.45 and 1 at 2.50 Å) and 1 Mg at 2.55 Å"}, "shortest_distances_of_other_pairs_Å": {"Ti–Ti": 3.35, "Mg–Mg": 3.4, "Mg–Ti": 3.49}, "lowest_mixture_of_other_formulas": [{"formula": "Ti2S3", "space_group": "Cc", "share_of_atoms": 0.714, "formation_energy_eV_per_atom": -1.641, "structure_is_by_analogy": true}, {"formula": "MgS", "space_group": "Fm-3m", "share_of_atoms": 0.286, "formation_energy_eV_per_atom": -1.677, "structure_is_from": "the Materials Project"}], "energy_above_that_mixture_meV_per_atom": 72}, "notes_on_the_results": {"notes": ["The crystal's relaxation began in space group Imma with 14 atoms in the primitive cell, and didn't keep that symmetry.", "Through its 6 S, Mg shares edges with 2 Mg and 6 Ti, and corners with 6 Ti. Through its 6 S, Ti1 shares edges with 4 Mg and 6 Ti. Through its 6 S, Ti2 shares edges with 2 Mg and 6 Ti, and corners with 6 Mg.", "Another structure of this formula, one from Alexandria in space group C2/m, lies 37 meV per atom below the crystal. That structure has a formation energy of −1.616 eV per atom and 18.4 Å³ per atom, and is listed with 7 atoms in its primitive cell. On its own mesh of k-points, that structure's gap is zero in r²SCAN (a full calculation may find another magnetic order, and a gap that differs by about 1 eV).", "Against the structure on which the magnetic orders were first compared, the lowest one's relaxation shifts atoms by up to 0.15 Å."]}, "run_times": {"relaxation_and_ground_state": ["The learned potential PET-MAD, first guess at the structure, which DFT may not use (14 atoms): 11 s on 4 vCPUs (AMD EPYC).", "r²SCAN single point, 2 runs (14 atoms): 12 s (192 k-points, light settings) and 18 s (48 k-points, spin-polarised) on 4 vCPUs (Intel Xeon).", "r²SCAN single point, 20 runs (spin-polarised): from 7 s (14 atoms, 192 k-points, light settings) to 74 s (28 atoms, 96 k-points, light settings) on 16 vCPUs, summing to 11 min.", "r²SCAN relaxation, 3 runs (spin-polarised): from 24 s (14 atoms, 144 k-points, 6 steps) to 2.0 min (28 atoms, 72 k-points, 9 steps) on 16 vCPUs, summing to 3.4 min.", "r²SCAN single point (14 atoms, 192 k-points, spin-polarised, light settings): 2.1 min on 16 vCPUs (Intel Xeon).", "r²SCAN single point with band energies (28 atoms, 192 k-points, bands at 142 k-points, spin-polarised): 3.2 min on 16 vCPUs (Intel Xeon).", "Together these used 5.3 vCPU-hours."]}}